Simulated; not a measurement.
{"formula": "Ti3NiAl3Si2", "space_group": "P-62m", "property": "magnetic moments under pressure", "method": {"name": "r²SCAN, from cells of slightly less and more volume with the shape and atoms relaxed, at 0 K", "program": "dft", "known_error": "In our tests of r²SCAN on three strongly magnetic metals, the net moment's fall with pressure was within 12% of the measured one in two of them, but three times too small in YFe₂, and in 29 crystals whose d ln m/d ln V was 1 or more, another meta-GGA found no magnetic order in half, and typically differed by a factor of two in the rest."}, "caution": "The crystal's structure or ground state is in some doubt; see the notes after the results.", "values": {"log_moment_slope_with_log_volume": 2.51, "hydrostatic_bulk_modulus_GPa": 142}, "structure": {"cell": {"a": 6.476, "c": 3.6}, "sites": [["Ti", "3f", 0.4048, 0, 0], ["Ni", "1a", 0, 0, 0], ["Al", "3g", 0.7549, 0, 0.5], ["Si", "2d", "1/3", "2/3", 0.5]], "relaxed_in": "r²SCAN", "starting_structure": "a calculated one from the Alexandria database"}, "ground_state": {"method": "r²SCAN", "program": "dft", "energy_above_hull_meV_per_atom": 82, "magnetic_order": "ferromagnetic", "kind_of_order_is_decided_in_this_method": false}, "notes_on_the_results": {"notes": ["With 2% less and more volume (steps of 0.02 in ln V), and the shape and atoms relaxed, in the same magnetic order, the pressure changes by +2.95 and −2.72 GPa, which is a bulk modulus of 142 GPa. Each 1% of volume changes a by 0.30% and c by 0.40%.", "The integral of the spin density's size, which is 0.20 μB per atom, changes by −4.81% when squeezed and by +5.24% when stretched, so d ln m/d ln V is 2.51. The net moment changes by −0.066 and +0.071 μB per formula unit.", "The remaining notes are on the crystal's structure and ground state.", "The magnetic order is undecided, since the lowest states are too close to rank with confidence. DFT often gives a metal weak moments that the real one lacks, so this one's may not be real."]}, "run_times": {"this_property": ["r²SCAN relaxation in a fixed cell, 7 runs (9 atoms, 896 k-points, spin-polarised): from 18 s (1 step) to 37 s (3 steps) on 16 vCPUs (Intel Xeon), summing to 2.9 min."]}}